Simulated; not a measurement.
{"formula": "MnPdSb", "space_group": "F-43m", "property": "Mössbauer parameters", "of": {"nucleus": "121Sb"}, "method": {"name": "r²SCAN", "program": "dft", "known_error": "In our tests its isomer shifts missed 16 measured ones by 0.5 mm/s on average, and its quadrupole couplings missed 83 measured ones of various elements, three of them Sb's, by 10% in the median."}, "notes": ["The parameters are for atoms at rest. Velocities are for the γ ray of 37.13 keV.", "The hyperfine field rests on the calculated magnetic order, leaves out its orbital and dipolar parts, and isn't given as a value. At Sb in Pd₂MnSb it was 15% too large (Phys. Rev. C 13, OSTI 7362589).", "The isomer shift is against InSb, from the density at the nucleus by a straight line that is fitted to the measured shifts of 16 sites. In our tests that line put InSb itself at +0.47 mm/s, and not at zero. How well it ranks similar crystals hasn't been tested.", "The values leave out spin–orbit coupling.", "The remaining notes are on the crystal's structure and ground state.", "r²SCAN can give a metal moments that are too large, or that the real one lacks, and can choose the wrong order.", "r²SCAN's large moments on Mn made several metals' volumes over 5% too large in our tests."], "caution": "The crystal's structure or ground state is in some doubt; see the notes after the results.", "structure": {"cell": {"a": 6.206}, "sites": [["Mn", "4a", 0, 0, 0], ["Pd", "4c", 0.25, 0.25, 0.25], ["Sb", "4b", 0.5, 0.5, 0.5]], "relaxed_in": "r²SCAN", "starting_structure": "a calculated one from the Alexandria database"}, "values": {"sites": {"Sb": {"isomer_shift_mm_per_s": 1.16, "quadrupole_coupling_mm_per_s": 0, "contact_hyperfine_field_T": null}}}, "ground_state": {"method": "r²SCAN", "program": "dft", "energy_above_hull_meV_per_atom": 0, "magnetic_order": "ferromagnetic"}, "notes_on_the_results": {"notes": ["At Sb the calculation gives a contact hyperfine field of +46.0 T, counted as positive along the crystal's net spin moment.", "By Löwdin's projections, Sb's valence shell holds 1.67 s and 3.84 p electrons. These counts move charge from anions to cations, so they compare only between sites with like neighbours, and to about 0.03 electron. In a few test crystals an s electron was worth about −19 mm/s of shift, and a p electron +1.", "The remaining notes are on the crystal's structure and ground state.", "Learned potentials relaxed some other structures of this formula and put them higher, and DFT didn't calculate them, so one may still be lower."]}, "run_times": {"this_property": ["r²SCAN single point with electric field gradients (3 atoms, 26×26×26 k-mesh, spin-polarised): 45 s on 16 vCPUs (AMD EPYC).", "r²SCAN single point with electric field gradients (3 atoms, 19×19×19 k-mesh, spin-polarised): 71 s on 4 vCPUs (AMD EPYC).", "r²SCAN single point (3 atoms, 15×15×15 k-mesh, spin-polarised): 42 s on 4 vCPUs (AMD EPYC).", "Together these used 20 vCPU-minutes."]}}